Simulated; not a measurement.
{"reaction": "[RuF₂(H₂O)₄]²⁺ + e⁻ ⇌ [RuF₂(H₂O)₄]⁺", "what": "Reduction of Ru(IV) with 2 × fluoride, at a net charge of +2, to Ru(III), with no proton", "ligand": {"name": "fluoride", "as_a_neutral_molecule": "HF", "SMILES_without_its_movable_protons,_and_with_its_donors_numbered": "[F-:1]"}, "about": "An equilibrium in water at 25 °C and infinite dilution, of the sort that decides what wet etches, cleans and polishes dissolve and keep in solution. A complex here has one central atom, and is given in its lowest form found, with whatever number of bound waters that has. Ions and ligands are crossed to fill series, so many of these species would really precipitate, polymerise or react further, or form too slowly to be seen, and none of that is considered.", "series": ["Reduction of M(IV) with 2 × fluoride, at a net charge of +2, to M(III), with no proton", "Reduction of Ru(IV) with 2 × L, at a net charge of +2, to Ru(III), with no proton", "Reduction of Ru(IV) with n × fluoride, at a net charge of +2, to Ru(III), with no proton", "Reduction of Ru(IV) with 2 × fluoride, at a net charge of q, to Ru(III), with no proton"], "method": {"solvent": "There are two models of the water, both inside a continuum. The fuller one gives each solute 12 explicit outer waters, beyond any that are bound to its centre. The other has no outer waters. The continuum has no hydrogen bonds, and hydrates small or highly charged ions too weakly, so without outer waters a reaction that neutralises charge is often too favourable by many powers of ten.", "structures": "The learned potential OrbMol-v2, with a cheap continuum and corrections from DFT, searched the number of bound waters, the donors, the protons' places, the shape and the conformation. The lowest forms were then relaxed in B3LYP-D4 by PySCF, in C-PCM water with SMD's radii, with def2-SVP on H to F, def2-TZVP on heavier atoms (less the main groups' f functions), and diffuse functions on N, chalcogens and halogens. They were ranked by their free energy in ωB97M-V, the main method, less 8 kJ/mol for each bound water, which is our estimate of its gain from outer waters. The lowest was given outer waters, as were any close second and any likely form with one or two more bound waters, which may last only among outer ones. The lowest of those was then taken, by that method and the potential's vibrations, or by DFT's own where those were in doubt. It's used in every method. The model with no outer waters uses the form from which that cluster was begun, which needn't be its own lowest. Except under its clusters, a species is described below as it is with no outer waters.", "outer_waters": "The learned potential searched about 250 arrangements of the outer waters on that form, and B3LYP-D4 relaxed the whole of the likeliest cluster in which the solute keeps its protons and ligands. Its vibrations are from one-sided differences of DFT's forces, less the potential's estimate of their anharmonic error. A solute X has the chemical potential of X(H₂O)₁₂, less that of (H₂O)₁₂ at a twelfth of the liquid's concentration. One minimum so stands for the liquid's many arrangements. Bound waters may come off as it relaxes, which leaves more than 12 outer ones, and those further ones are subtracted at water's own chemical potential. The solute's conformation isn't searched again among the waters, so it may keep an inner hydrogen bond that they would really open. A free ligand, or an ion with only water's ligands, usually has the mean of two or three independent searches. Any CCSD(T) value with outer waters is ωB97M-V's, plus what CCSD(T) changes in the reaction without them, in which each proton is for this counted as H₃O⁺ less H₂O. There is none if a species has another form among the waters.", "free_energies": "All methods share the terms for nuclear motion: a rigid rotor with B3LYP-D4's unscaled harmonic vibrations, from differences of its forces, with Grimme's free-rotor entropy for modes under about 100 cm⁻¹. Small imaginary wavenumbers, which waters' nearly free turns often give, count as real. The terms include the spin's multiplicity and the symmetry number, which for a complex and its clusters is that of its donors on the nearest ideal polyhedron, halved if it's chiral and its ligand isn't. A linear complex has the whole molecule's, if that is larger. Other forms, conformers and orbital degeneracy aren't counted. Solutes are at 1 mol/L, and water is the pure liquid.", "energies": "Final energies are single points by PySCF, in the def2-TZVPD basis with density fitting, in SMD's continuum of water at 25 °C, with SMD18's radii for Br and I and at least 2 Å for each metal. Elements past Kr have def2's scalar-relativistic core potentials, and there is no other relativity, no spin–orbit coupling and no counterpoise correction. The second continuum is C-PCM, with 1.2 times the van der Waals radii (1.32 Å for H, and at least 2.4 Å for metals) and no surface tensions. The values in a vacuum are on the same structures. There most ions with two or more negative charges don't bind their last electrons, which only the basis holds in. Open shells are unrestricted. Several fillings of the centre's open shell were tried where its levels lie close.", "water": "With outer waters, a water molecule's chemical potential is the step from (H₂O)₁₂ to (H₂O)₁₃, by the means of about 16 searches of each. Without them, it's that of one molecule in the continuum, at 55.34 mol/L.", "protons": "With outer waters, the proton's chemical potential is calculated, as the step from (H₂O)₁₂ to H⁺(H₂O)₁₂. Without them it isn't calculated: its hydration free energy is −1112.5 kJ/mol, which Tissandier and colleagues derived from measurements (as given by Kelly, Cramer and Truhlar, J. Phys. Chem. B 111, 408).", "electrons": "The electron is at the standard hydrogen electrode, with H₂ gas at 1 bar calculated in the same method.", "properties": "Charges, spins and Wiberg's bond orders are of ωB97M-V's orbitals in SMD, in intrinsic atomic orbitals that are built on the free atoms' Hartree–Fock orbitals. The frontier levels are that calculation's too, where the lowest empty one is often a diffuse state, and the dipole is about the centre of mass.", "tests": "Of 464 species that were searched again with twice the starts, 13 came out over 14 kJ/mol lower with outer waters, which is 2.5 powers of ten in a constant, and 13 as much higher. The largest fall was 25 kJ/mol. Of 925 searches of outer waters on ions that had several, 1 ended over 25 kJ/mol above their middle one, or the lower of two. Such a stray is left out, but wouldn't be noticed in a complex with a ligand, which nearly always has only one. In 189 reactions with no outer waters, ωB97M-V/def2-QZVPPD was 2.9 kJ/mol from the main method on average (4.2% of their free energies' mean size). In 189 reactions with no outer waters, ωB97M-V by Psi4 was 0.9 kJ/mol from the main method on average (1.3% of their free energies' mean size).", "runs": "The runs below include those on rival forms, whose warnings needn't apply to the forms that are used."}, "doubts": ["Some of these results are doubtful; see the notes after them."], "results": [{"model": "with 12 outer waters", "equation": "[RuF₂(H₂O)₄]²⁺ + e⁻ ⇌ [RuF₂(H₂O)₄]⁺", "known_error": "Against 76 potentials that were measured, or follow from measured constants, ωB97M-V's values with 12 outer waters were 0.20 V off on average (34% of their mean size), with a mean error of +0.12. The other methods' average misses were: PBE0-D3(BJ) 0.19, r²SCAN-D4 0.31, CCSD(T) 0.08 (on 12). Between like-charged cases that differ only in the ion or the ligand, the 104 changes were off by 35% of their measured mean size, and 96% of the 83 of 0.2 V or more had the right sign. Within one oxidation state, the 46 changes were off by 14% of their measured mean size, and 100% of the 35 of 0.2 V or more had the right sign. The check of ωB97M-V, whose marks were 0.3 V, 50% and 85%, was passed. For the 13 with this case's charges, the mean error was +0.08, with a standard deviation of 0.17. Too few have this ion or this ligand to give an error for those.", "scatter": "Independent searches of one solute's outer waters scatter by about 6 kJ/mol, which here is a standard deviation of about 0.08 in the value.", "standard potential against the hydrogen electrode, in V": {"ωB97M-V": 1.48, "PBE0-D3(BJ)": 1.2, "r²SCAN-D4": 0.75}, "agreement": "The 3 methods agree in sign, and span 0.73, or 49% of ωB97M-V's value. They share the structures and the model of the water, whose errors aren't in that spread."}, {"model": "with no outer waters", "equation": "[RuF₂(H₂O)₄]²⁺ + e⁻ ⇌ [RuF₂(H₂O)₄]⁺", "known_error": "Against 76 potentials that were measured, or follow from measured constants, ωB97M-V's values with no outer waters were 0.47 V off on average (83% of their mean size), with a mean error of +0.43. The other methods' average misses were: PBE0-D3(BJ) 0.36, r²SCAN-D4 0.27, LC-ωPBE-D3(BJ) 0.44, CCSD(T) 0.29 (on 12). Between like-charged cases that differ only in the ion or the ligand, the 104 changes were off by 29% of their measured mean size, and 99% of the 83 of 0.2 V or more had the right sign. Within one oxidation state, the 46 changes were off by 18% of their measured mean size, and 100% of the 35 of 0.2 V or more had the right sign. The check of ωB97M-V, whose marks were 0.3 V, 50% and 85%, was missed. For the 13 with this case's charges, the mean error was +0.54, with a standard deviation of 0.17. Too few have this ion or this ligand to give an error for those.", "standard potential against the hydrogen electrode, in V": {"ωB97M-V": 1.99, "PBE0-D3(BJ)": 1.53, "r²SCAN-D4": 1.12, "LC-ωPBE-D3(BJ)": 1.7}, "agreement": "The 4 methods agree in sign, and span 0.87, or 44% of ωB97M-V's value. They share the structures and the model of the water, whose errors aren't in that spread.", "in_another_continuum": {"ωB97M-V in C-PCM": 2.61}}], "free_energy's_parts_kJ_per_mol, with H₂ as the reductant": {"ωB97M-V energy in a vacuum": 283.5, "ωB97M-V SMD solvation": 674.6, "the protons' cited hydration": -1112.5, "B3LYP-D4 nuclear motion, with spin and symmetry": -37.4, "total with no outer waters": -191.8, "ωB97M-V change to the model with outer waters": 48.5, "total with 12 outer waters": -143.3}, "species": [{"species": "[RuF₂(H₂O)₄]²⁺", "spin": "triplet", "spins_tried": ["triplet", "singlet"], "ωB97M-V_⟨S²⟩": 2.007, "coordination_number": 6, "shape": "octahedral", "opposite_each_other": ["F and F", "H₂O and H₂O", "H₂O and H₂O"], "bonds_to_the_centre": [{"donor": "F", "B3LYP-D4_lengths_Å": [1.86, 1.86], "ωB97M-V_bond_orders": [0.68, 0.68]}, {"donor": "H₂O", "B3LYP-D4_lengths_Å": [2.027, 2.027, 2.027, 2.027], "ωB97M-V_bond_orders": [0.41, 0.41, 0.41, 0.41]}], "ωB97M-V_charges_e": {"Ru": 1.85, "F, on average": -0.51, "H₂O, on average": 0.29}, "ωB97M-V_spin_on_the_centre": 1.64, "most_positive_proton": {"on": "O", "ωB97M-V_charge_e": 0.467, "B3LYP-D4_bond_length_Å": 0.977}, "ωB97M-V_levels_eV": {"highest filled": -12.179, "lowest empty": -2.703}, "ωB97M-V_dipole_D": 0.0, "ωB97M-V_SMD_solvation_energy_kJ_per_mol": -1080.1, "B3LYP-D4_zero_point_energy_kJ_per_mol": 290.3, "symmetry_number": 8, "searched": {"relaxations by the learned potential": 264, "constitutions ranked by DFT": 12, "forms that DFT began to relax": 14}, "other_forms": [{"form": "[RuF₂(H₂O)₄]²⁺", "spin": "triplet", "shape": "octahedral", "donors": {"F": 2, "H₂O": 4}, "free_energy_above_it_with_no_outer_waters_kJ_per_mol": {"ωB97M-V": -0.9, "PBE0-D3(BJ)": -0.9, "r²SCAN-D4": -0.8, "LC-ωPBE-D3(BJ)": -0.9}}, {"form": "[RuF₂(H₂O)₄]²⁺", "spin": "singlet", "shape": "octahedral", "donors": {"F": 2, "H₂O": 4}, "free_energy_above_it_with_no_outer_waters_kJ_per_mol": {"ωB97M-V": 91.9, "PBE0-D3(BJ)": 104.4, "r²SCAN-D4": 106.3, "LC-ωPBE-D3(BJ)": 106.1}}], "B3LYP-D4_harmonic_wavenumbers_cm⁻¹": "171 182 191 205 208 212 221 232 266 279 302 319 330 444 448 458 465 568 585 595 603 615 628 861 922 990 1016 1610 1620 1682 1691 3658 3661 3663 3671 3735 3736 3741 3741", "B3LYP-D4_atoms_Å": "Ru 0.000 0.000 0.000; F -0.135 0.347 1.822; F 0.135 -0.347 -1.822; O 0.750 -1.832 0.434; O -0.752 1.831 -0.434; O 1.868 0.786 0.016; O -1.867 -0.787 -0.016; H -1.695 1.990 -0.232; H 2.004 1.607 -0.497; H -2.607 -0.182 0.189; H -2.003 -1.606 0.501; H 2.607 0.181 -0.193; H -0.246 2.605 -0.117; H 1.694 -1.992 0.239; H 0.244 -2.605 0.113", "its_clusters_with_outer_waters": [{"hydrogen_bonds_given_to_the_outer_waters": 8, "hydrogen_bonds_taken_from_them": 1, "ωB97M-V_charge_on_them_e": 0.73, "B3LYP-D4_bonds_to_the_centre_Å": {"F": [1.866, 1.888], "H₂O": [2.022, 2.023, 2.027, 2.031]}, "ωB97M-V_chemical_potential_less_that_with_no_outer_waters_kJ_per_mol": -104.1}], "the_first_cluster's_B3LYP-D4_atoms_Å": "Ru 0.000 0.000 0.000; F 0.282 -0.004 1.866; F -0.293 -0.001 -1.843; O 0.125 -2.023 0.012; O -0.100 2.020 0.056; O 2.003 0.122 -0.253; O -1.992 -0.138 0.368; H -0.890 2.341 0.584; H 2.374 0.968 0.134; H -2.342 0.710 0.792; H -2.194 -0.924 0.949; H 2.456 -0.694 0.147; H 0.761 2.423 0.396; H 1.055 -2.317 0.277; H -0.546 -2.413 0.649; O 4.616 -3.766 -0.161; H 4.469 -4.714 -0.013; H 5.468 -3.582 0.266; O 1.853 1.530 3.464; H 1.401 0.918 2.850; H 2.605 1.006 3.824; O 2.346 -2.278 3.410; H 1.401 -2.155 3.653; H 2.831 -1.538 3.834; O 3.849 4.611 0.114; H 3.535 5.458 0.469; H 4.777 4.559 0.394; O -2.387 2.242 1.339; H -2.415 2.257 2.341; H -3.110 2.808 1.026; O -0.350 0.681 4.969; H 0.476 1.074 4.600; H -0.267 0.748 5.932; O 3.821 -0.129 4.493; H 3.929 -0.104 5.457; H 4.721 -0.060 4.136; O 2.610 -2.171 0.755; H 3.335 -2.771 0.448; H 2.569 -2.218 1.753; O -0.391 -1.947 4.071; H -0.423 -1.018 4.410; H -0.634 -2.504 4.827; O -2.462 2.147 3.991; H -2.423 3.017 4.417; H -1.699 1.640 4.364; O 2.329 2.500 0.866; H 2.903 3.274 0.634; H 2.354 2.378 1.840; O -1.784 -2.402 1.778; H -2.398 -3.146 1.872; H -1.354 -2.263 2.664"}, {"species": "[RuF₂(H₂O)₄]⁺", "spin": "doublet", "spins_tried": ["doublet"], "ωB97M-V_⟨S²⟩": 0.752, "coordination_number": 6, "shape": "octahedral", "opposite_each_other": ["F and H₂O", "F and H₂O", "H₂O and H₂O"], "bonds_to_the_centre": [{"donor": "F", "B3LYP-D4_lengths_Å": [1.939, 1.939], "ωB97M-V_bond_orders": [0.52, 0.52]}, {"donor": "H₂O", "B3LYP-D4_lengths_Å": [2.08, 2.08, 2.1, 2.101], "ωB97M-V_bond_orders": [0.33, 0.33, 0.32, 0.32]}], "ωB97M-V_charges_e": {"Ru": 1.47, "F, on average": -0.65, "H₂O, on average": 0.2}, "ωB97M-V_spin_on_the_centre": 0.89, "most_positive_proton": {"on": "O", "ωB97M-V_charge_e": 0.449, "B3LYP-D4_bond_length_Å": 0.973}, "ωB97M-V_levels_eV": {"highest filled": -9.472, "lowest empty": -0.651}, "ωB97M-V_dipole_D": 12.35, "ωB97M-V_SMD_solvation_energy_kJ_per_mol": -405.5, "B3LYP-D4_zero_point_energy_kJ_per_mol": 278.3, "symmetry_number": 2, "searched": {"relaxations by the learned potential": 396, "constitutions ranked by DFT": 10, "forms that DFT began to relax": 12}, "B3LYP-D4_harmonic_wavenumbers_cm⁻¹": "92 122 132 150 154 164 169 186 189 203 210 216 229 387 408 418 426 477 506 520 547 606 626 734 752 761 788 1588 1594 1599 1603 3705 3708 3715 3718 3775 3776 3790 3792", "B3LYP-D4_atoms_Å": "Ru 0.000 0.000 0.000; F -1.918 0.176 0.220; F 0.346 1.503 1.175; O -0.330 -1.621 -1.261; O 0.090 -1.315 1.636; O -0.067 1.277 -1.666; O 2.050 -0.222 -0.272; H 0.440 -0.887 2.438; H 0.011 -2.484 -0.968; H 0.325 2.152 -1.492; H 2.389 -0.089 -1.175; H -0.979 1.459 -1.955; H -0.788 -1.655 1.889; H 2.455 -1.040 0.066; H -0.069 -1.515 -2.193", "its_clusters_with_outer_waters": [{"hydrogen_bonds_given_to_the_outer_waters": 8, "hydrogen_bonds_taken_from_them": 4, "ωB97M-V_charge_on_them_e": 0.5, "B3LYP-D4_bonds_to_the_centre_Å": {"F": [1.981, 2.005], "H₂O": [2.027, 2.048, 2.083, 2.125]}, "ωB97M-V_chemical_potential_less_that_with_no_outer_waters_kJ_per_mol": -62.7}], "the_first_cluster's_B3LYP-D4_atoms_Å": "Ru 0.000 0.000 0.000; F -1.915 0.457 0.217; F 0.512 1.707 0.919; O -0.464 -1.747 -0.917; O -0.132 -0.879 1.883; O 0.033 1.005 -1.872; O 1.987 -0.438 -0.227; H 0.731 -1.051 2.361; H -0.142 -2.579 -0.471; H -0.023 1.988 -1.720; H 2.275 -0.409 -1.177; H -0.725 0.746 -2.467; H -0.680 -1.710 1.926; H 2.312 -1.300 0.169; H -0.251 -1.824 -1.900; O -3.676 -3.052 0.164; H -3.647 -2.276 -0.444; H -3.624 -3.827 -0.416; O -3.555 -0.756 -1.416; H -4.425 -0.327 -1.408; H -3.000 -0.246 -0.770; O -2.525 -3.903 4.437; H -2.350 -4.838 4.627; H -2.083 -3.422 5.155; O 2.261 -0.188 -2.888; H 1.552 0.480 -2.753; H 2.980 0.262 -3.356; O 0.368 -3.918 0.403; H 0.241 -4.786 -0.008; H -0.345 -3.818 1.089; O -1.912 0.061 -3.452; H -2.614 -0.245 -2.825; H -2.352 0.625 -4.105; O -1.619 -3.103 1.965; H -1.950 -3.403 2.845; H -2.395 -3.075 1.349; O 2.198 -1.184 3.131; H 2.490 -0.259 2.947; H 2.615 -1.739 2.439; O 2.749 -2.715 0.874; H 1.956 -3.289 0.728; H 3.509 -3.187 0.501; O 0.001 3.521 -0.971; H 0.262 3.072 -0.135; H 0.765 4.062 -1.223; O 0.061 -1.888 -3.485; H 0.909 -1.399 -3.510; H -0.620 -1.222 -3.727; O 2.626 1.483 2.580; H 3.423 1.693 2.070; H 1.880 1.608 1.950"}], "notes_on_the_results": {"doubts": ["[RuF₂(H₂O)₄]²⁺: In a cluster with outer waters: It has an imaginary wavenumber of 119i cm⁻¹, which was counted as real, so it may not be a minimum."]}, "run_times": ["a search by a learned potential (OrbMol-v2, with a cheap continuum), with single points and forces by B3LYP-D4 in C-PCM water in PySCF, 3 runs (15 to 18 atoms): 121 to 200 s each on 8 vCPUs (AMD EPYC, Intel Xeon).", "relaxation of the likeliest forms by B3LYP-D4 in C-PCM water, in PySCF, 4 runs (15 to 18 atoms): 468 to 710 s each on 8 vCPUs (AMD EPYC).", "a search by a learned potential (OrbMol-v2, with a cheap continuum), with single points by B3LYP-D4 in C-PCM water in PySCF, 3 runs (3 to 15 atoms): 18 to 135 s each on 8 vCPUs (AMD EPYC).", "relaxation of the likeliest forms by B3LYP-D4 in C-PCM water, in PySCF (3 atoms): 17 s on 4 vCPUs (AMD EPYC).", "vibrations by B3LYP-D4 in C-PCM water, in PySCF, 2 runs (2 to 3 atoms): 5 to 7 s each on 4 vCPUs (AMD EPYC).", "def2-TZVPD single points in PySCF, in four functionals in SMD water, and in ωB97M-V also in C-PCM and a vacuum, 11 runs (2 to 18 atoms): 5 to 512 s each on 4 vCPUs (AMD EPYC, Intel Xeon).", "vibrations by B3LYP-D4 in C-PCM water, in PySCF, 4 runs (15 atoms): 142 to 241 s each on 16 vCPUs (AMD EPYC).", "a search of outer waters by a learned potential (OrbMol-v2, with a cheap continuum), 3 runs (51 atoms): 944 to 1,061 s each on 32 vCPUs (AMD EPYC).", "relaxation with outer waters by B3LYP-D4 in C-PCM water, in PySCF, 3 runs (51 atoms): 748 to 1,064 s each on 16 vCPUs (AMD EPYC, Intel Xeon).", "def2-TZVPD single points in PySCF, in three functionals in SMD water, 3 runs (51 atoms): 1,328 to 2,053 s each on 16 vCPUs (AMD EPYC).", "vibrations with outer waters by B3LYP-D4 in C-PCM water, in PySCF, 6 runs (51 atoms): 1,298 to 1,755 s each on 32 vCPUs (AMD EPYC).", "relaxation by B3LYP-D4 in C-PCM water, in PySCF (2 atoms): 17 s on 4 vCPUs (AMD EPYC)."]}